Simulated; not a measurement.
{"formula": "YMg6Ti", "space_group": "P4/mmm", "property": "Bader charges", "method": {"name": "r²SCAN, with Bader's analysis of the density", "program": "our DFT code", "known_error": "In our tests on over 100 crystals, our DFT code's and VASP's mean charges of an element differed by 0.01 e in the median, and by about 0.3 e at most, in perchlorates, where our DFT code's match a calculation with all the electrons."}, "notes": ["Sites are numbered by element in the order of the structure's list, and are given only where an element's atoms differ by 0.05 e or more.", "A Bader charge is not an oxidation state: in a salt it's usually smaller, and in an alloy it also counts how the atoms share the space.", "Our own script averages the atoms' charges, and gives any maximum of the density on a bond between two like atoms of a non-metal or metalloid to those atoms.", "Electrons between the atoms, as in an electride, count as an atom's unless the density has a maximum there.", "The remaining notes are on the crystal's structure and ground state.", "r²SCAN can give a metal moments that are too large, or that the real one lacks, and can choose the wrong order."], "values": {"mean_charges_e": {"Y": 0.83, "Mg": 0.17, "Ti": -1.84}, "charges_of_unlike_sites_e": {"Mg1": 0.04, "Mg2": 0.23}, "mean_basin_volumes_Å3": {"Y": 23.5, "Mg": 19.8, "Ti": 41.1}}, "structure": {"cell": {"a": 6.486, "c": 4.365}, "sites": [["Y", "1a", 0, 0, 0], ["Mg", "2f", 0, 0.5, 0], ["Mg", "4k", 0.2613, 0.2613, 0.5], ["Ti", "1c", 0.5, 0.5, 0]], "relaxed_in": "r²SCAN", "starting_structure": "a calculated one from the Alexandria database"}, "ground_state": {"method": "r²SCAN", "program": "our DFT code", "energy_above_hull_meV_per_atom": 52, "magnetic_order": "antiferromagnetic"}, "run_times": {"this_property": ["Our DFT code, r²SCAN single point with Bader charges (16 atoms, 256 k-points, spin-polarised): 44 s on 16 vCPUs (Intel Xeon)."]}}